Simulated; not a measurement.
{"formula": "Sr2Si5N8", "space_group": "Pmn2_1", "property": "the band gap in the modified Becke–Johnson potential, a semilocal stand-in for a hybrid", "method": {"name": "the mBJ potential, starting from the crystal as relaxed in r²SCAN", "program": "VASP 6.6.1", "run_in": "mBJ", "in_general": "Tran and Blaha's potential (2009) is made for gaps. It is self-consistent on the ground state's structure and magnetic order, without spin–orbit coupling. In our tests against measured gaps, it erred by 0.2 eV without bias for 29 common s–p semiconductors, where r²SCAN was 0.55 too low. mBJ averaged 0.7 too low for wide-gap insulators, 0.4 for empty d shells and 1.3 for copper(I). Open d shells can be far off. VASP gives the potential and its levels, and our own scripts find the band edges.", "caveats": ["The authors of mBJ fitted its two parameters to the measured band gaps of 23 solids, and this crystal may have been among them."]}, "structure": {"cell": {"a": 5.707, "b": 6.834, "c": 9.331}, "sites": [["Sr", "2a", 0, 0.117, 0], ["Sr", "2a", 0, 0.1285, 0.3682], ["Si", "2a", 0, 0.5801, 0.9071], ["Si", "2a", 0, 0.5982, 0.4663], ["Si", "2a", 0, 0.9453, 0.6907], ["Si", "4b", 0.2482, 0.6672, 0.1854], ["N", "2a", 0, 0.414, 0.5951], ["N", "2a", 0, 0.5746, 0.0965], ["N", "2a", 0, 0.8093, 0.8462], ["N", "2a", 0, 0.8255, 0.5299], ["N", "4b", 0.2473, 0.0872, 0.6964], ["N", "4b", 0.2494, 0.5559, 0.3573]], "relaxed_in": "r²SCAN", "starting_structure": "a calculated one from the Materials Project"}, "values": {"band_gap_in_mBJ_in_eV": 4.52, "excess_of_the_least_direct_gap_over_the_band_gap_in_mBJ_in_eV": 0}, "notes_on_the_results": {"notes": ["Band gap in mBJ, by VASP, on the structure that r²SCAN gave: 4.52 eV, direct, at a point near k = (0, 0.15, 0). Here k is in the reciprocal axes of the conventional cell.", "The potential's strength c, which follows from the cell's mean of |∇ρ|/ρ, is 1.32. Becke and Johnson's own potential has c = 1.", "Band gap in r²SCAN itself, by our DFT code in the ground state: 3.73 eV, indirect, from a point near k = (0, 0.2, 0) to the zone-boundary point k = (0, 0.5, 0)."]}, "run_times": {"this_calculation": ["VASP, mBJ ground state and band-edge search (30 atoms, 36 k-points): 6.0 min on 16 vCPUs (AMD EPYC)."]}}